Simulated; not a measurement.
{"formula": "ZnTe", "space_group": "F-43m", "property": "a calculation that gave no result", "of": "the optical frequencies, with the atoms that move in each", "method": {"name": "lattice dynamics at Γ, starting from the crystal as relaxed in r²SCAN-L", "program": "VASP 6.6.1", "in_general": "The harmonic frequencies at the zone centre of the primitive cell are calculated in the ground state's own method and magnetic order, for a metal or an insulator. They leave out the longitudinal shift, anharmonicity and the rest of the zone, so they can't show that a crystal is stable. Against 15 or more crystals' measurements, r²SCAN's and HSE06's highest frequency was typically 2 or 3% off, more if soft. Our DFT code gives the force constants, or VASP the forces on displaced atoms, from which our own scripts take them. The scripts impose the crystal's symmetry and the acoustic sum rule, and find the modes."}, "notes": ["Its times may leave out other runs that it had begun."], "structure": {"cell": {"a": 6.128}, "sites": [["Zn", "4a", 0, 0, 0], ["Te", "4c", 0.25, 0.25, 0.25]], "relaxed_in": "r²SCAN-L", "starting_structure": "a measured one from the Crystallography Open Database"}, "notes_on_the_results": {"notes": ["The electrons did not reach self-consistency in VASP."]}, "run_times": {"this_calculation": ["VASP, r²SCAN-L forces in one displaced cell for Γ phonons, 3 runs (2 atoms, 7×7×7 k-mesh): 53 to 84 s each on 16 vCPUs, summing to 3.3 min.", "VASP, r²SCAN-L forces in one displaced cell for Γ phonons, with its SCF unconverged (2 atoms, 7×7×7 k-mesh): 3.1 min on 16 vCPUs (AMD EPYC).", "Together these used 1.7 vCPU-hours."]}}